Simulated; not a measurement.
{"property": "hyperfine couplings of a paramagnetic defect, as ESR and ENDOR would see them", "host": "crystalline InGaZnO₄, with Ga and Zn ordered in rows", "formula": "InGaZnO4", "defect": "Sn on a site of In next to a vacancy of In", "symbol": "Sn_In–v_In", "charge": -1, "spin_S": "1/2", "lies_on": "site 1 of In's 2 kinds (6 O at a mean 2.19 Å in the crystal) and site 2 of In's 2 kinds (6 O at a mean 2.19 Å in the crystal)", "method": "Every coupling is calculated by DFT, and not measured, in the plane-wave PAW program VASP 6.6.1 (a patched build), with the tensors as in Szász, Hornos, Marsman and Gali (Phys. Rev. B 88, 075202). Each is under its method's name: the screened hybrid HSE06; DD-PBE0, an unscreened hybrid with a share of 1/ε∞ = 0.247 of exact exchange (with ε∞ from r²SCAN in our DFT code); the meta-GGA r²SCAN; or the GGA PBEsol. With less exact exchange a trapped carrier tends to spread further. The cell has 168 sites, on r²SCAN's lattice from our DFT code, with the Γ point alone, a cutoff of 405 eV and the PAW files Ga_d_GW, In_d, O, Sn_d_GW and Zn_GW. The starting structure and the spin came from an earlier search over sites, shapes and spins, in r²SCAN and HSE06 in our DFT code. HSE06 relaxed it at that spin, aiming at forces under 0.05 eV/Å. Each method was then made self-consistent at that one structure and spin, from HSE06's orbitals. The contact term includes VASP's perturbative term for the core's polarisation at O, which VASP finds with a GGA's potential in every method. It leaves out the frozen core's polarisation at Ga, In, Sn and Zn. The calculation is scalar-relativistic, with no spin–orbit coupling, and so has no g shift and no orbital term. It has no vibrations either. Nuclear spins, moments and abundances are from EasySpin's table, after Stone (IAEA INDC(NDS)-0658 and 0650). For Zn the quadrupole moment is from Stone's later table (INDC(NDS)-0833).", "lab_check": "For nuclei other than transition-metal guests' own, the method passed its check against 73 measured couplings of 45 centres: HSE06's median error in a coupling's size was 7%, with 65 within 30%. DD-PBE0's was 7%, r²SCAN's 10% and PBEsol's 19%. HSE06's median error in 16 measured quadrupole couplings' sizes was 8%, and 58 of 71 centres had the point group of their source's model. Signs weren't checked, and many of the measured values were read from abstracts or from others' tables. Another 8 measured centres have no finished calculation.", "known_error": "In tests in HSE06 on a few centres, the largest coupling of the atom with the most spin changed by up to 7% in a cell twice as large (5 centres, in SiC, AlN, Si₃N₄ and HfO₂), by up to 3% with a higher cutoff and finer grids (9 centres), and by under 1% when relaxed further (10). In the first two of those tests, weaker couplings changed by up to 11% and 6%. All of those were at the Γ point. For five more centres in smaller cells of InGaZnO₄, In₂O₃ and ZnO, three of them at a mean-value point, the higher cutoff and finer grids changed none by over 4%. In narrower gaps the spin reaches further, and the errors are larger: for Se⁺ in Si, in PBEsol, 512 sites on a mesh changed the nearest Si's coupling by about 20%, and a weaker one by over a factor of two. Each PAW file was tested on a few small radicals or free ions, against all-electron X2C in PySCF in the same functional, with the coupling's operator by our own code. Each isotope below has VASP's error in a for the worst test with s-like spin, and for the worst with pure p or d spin, whose a comes from polarisation alone, where there was such a test. Those errors are percentages of the all-electron HSE06 value, and a positive one lies on the side away from zero. With p or d spin, much of r²SCAN's and PBEsol's difference from HSE06 in a is this error in the core's treatment, so b and the atoms' spins compare the functionals more fairly. The field gradients weren't tested in that way. Quadrupole couplings of B, Zn, Ga, Ge and In may be somewhat off. Searching 61 defects again, with three times the random moves, found a lower state at 7 of their 183 stable charges (4%).", "definitions": "Couplings are for H = S·A·I, with the state's whole spin S, and include the sign of the isotope's magnetic moment. The isotropic part a is the contact term. The axial part b is half of the dipolar principal value of largest size, so an axial tensor has a + 2b along its axis and a − b across it. At g = 2, 28.0 MHz splits a line by 1 mT. Vzz is the electric field gradient's principal value of largest size, and η is |Vxx − Vyy|/|Vzz|. In the methods other than HSE06, b and Vzz are from the principal values whose axes lie nearest to HSE06's. An atom's spin is the net spin, in electrons, of all the space that is nearer to it than to any other atom, so a vacancy's is shared among its neighbours. The parts by angular momentum are those within its PAW sphere, which misses much of a diffuse orbital and can take in some of a neighbour's. Places are in Å from the defect's middle. They and the axes are in the Cartesian frame of the primitive cell below. A small v is a vacancy.", "structure_in_HSE06": {"in_words": "One Sn lies on a 6-fold site of In, with 6 O at 1.98 to 2.19 Å. A 6-fold site of In is empty, 3.27 Å from the Sn.", "atoms_as_element_x_y_z_spin": ["Sn -1.64 -0.01 0.00 0.00", "O -0.29 -0.99 -1.06 0.00", "O -0.32 1.01 1.19 0.00", "O -1.75 -1.83 1.02 0.00", "O -1.66 1.81 -1.03 0.00", "O -3.29 0.87 0.96 0.00", "O -3.28 -0.91 -1.12 0.00", "O 3.44 1.04 1.14 0.93", "O 1.66 2.10 -1.18 0.01", "O 3.49 -1.02 -1.21 0.01", "O 1.61 -2.13 1.19 0.00"]}, "spin_on_all_atoms_by_element": {"HSE06": {"Ga": 0.0, "In": -0.01, "O": 1.0, "Sn": 0.0, "Zn": 0.01}, "DD-PBE0": {"Ga": 0.0, "In": -0.01, "O": 1.0, "Sn": 0.0, "Zn": 0.01}, "r²SCAN": {"Ga": 0.0, "In": -0.01, "O": 0.99, "Sn": 0.0, "Zn": 0.03}, "PBEsol": {"Ga": 0.0, "In": -0.01, "O": 0.95, "Sn": 0.0, "Zn": 0.06}}, "isotopes": {"¹¹⁹Sn": {"I": "1/2", "γ/2π_MHz/T": -15.966, "natural_abundance_percent": 8.59, "tests_on_radicals": {"with s-like spin": {"all_electron_a_in_HSE06_MHz": -4108, "VASP's_error_percent": {"HSE06": -2, "r²SCAN": -3, "PBEsol": 4}}, "with pure p spin": {"all_electron_a_in_HSE06_MHz": -1134, "VASP's_error_percent": {"HSE06": -9, "r²SCAN": -22, "PBEsol": 8}}, "VASP's_error_in_b_in_HSE06_percent": 0}}, "¹⁷O": {"I": "5/2", "γ/2π_MHz/T": -5.774, "Q_barn": -0.0256, "natural_abundance_percent": 0.038, "tests_on_radicals": {"with s-like spin": {"all_electron_a_in_HSE06_MHz": -275, "VASP's_error_percent": {"HSE06": 3, "r²SCAN": 15, "PBEsol": 6}}, "with pure p spin": {"all_electron_a_in_HSE06_MHz": -58.8, "VASP's_error_percent": {"HSE06": 5, "r²SCAN": 69, "PBEsol": 19}}, "VASP's_error_in_b_in_HSE06_percent": 2}}, "¹¹⁵In": {"I": "9/2", "γ/2π_MHz/T": 9.386, "Q_barn": 0.77, "natural_abundance_percent": 95.71, "tests_on_radicals": {"with s-like spin": {"all_electron_a_in_HSE06_MHz": 3007, "VASP's_error_percent": {"HSE06": -3, "r²SCAN": 0, "PBEsol": 1}}, "with pure p spin": {"all_electron_a_in_HSE06_MHz": -489, "VASP's_error_percent": {"HSE06": -3, "r²SCAN": 2, "PBEsol": -2}}, "VASP's_error_in_b_in_HSE06_percent": 0}}, "⁶⁷Zn": {"I": "5/2", "γ/2π_MHz/T": 2.669, "Q_barn": 0.122, "natural_abundance_percent": 4.1, "tests_on_radicals": {"with s-like spin": {"all_electron_a_in_HSE06_MHz": 577, "VASP's_error_percent": {"HSE06": -2, "r²SCAN": -1, "PBEsol": 0}}, "VASP's_error_in_b_in_HSE06_percent": 3}}, "⁶⁹Ga": {"I": "3/2", "γ/2π_MHz/T": 10.248, "Q_barn": 0.171, "natural_abundance_percent": 60.108, "tests_on_radicals": {"with s-like spin": {"all_electron_a_in_HSE06_MHz": 1783, "VASP's_error_percent": {"HSE06": -1, "r²SCAN": -3, "PBEsol": 0}}, "with pure p spin": {"all_electron_a_in_HSE06_MHz": -310, "VASP's_error_percent": {"HSE06": 22, "r²SCAN": 31, "PBEsol": 5}}, "VASP's_error_in_b_in_HSE06_percent": -2}}}, "about_the_shells": "No symmetry was imposed on the runs. The approximate point group has those of the crystal's operations that keep the nearby atoms within 0.07 Å (0.2 Å in a flexible network, if its bonds match), and the main spins and their couplings within 15%, in HSE06 or on a mesh if one was run. Spins and tensors are averaged over it, since the supercell and its k-point often have less symmetry than the defect. Where they split like nuclei by more than that, the group found is too low. A shell is the nuclei of one element that lie about as far from the defect's middle and whose principal values match within about 5% of the largest, by symmetry or by chance. Its values are their mean, and its place, neighbours and axis are those of one of them. Only the defect's own atoms, those with the most spin and the most strongly coupled are given, and none that lies nearly as close to the defect's image in the next cell. The values are for one frozen structure, whose spin can be gathered on fewer atoms than ESR finds. A real centre that hops or tunnels between like distortions shows their average, and one on another of the host's sites may differ.", "approximate_point_group": "C1", "shells": [{"nucleus": "¹¹⁹Sn", "count": 1, "role": "the defect's own", "place_Å": "-1.64 -0.01 0.00", "from_the_nearest_atom_with_the_most_spin_Å": 5.31, "neighbours": "6 O at 1.98 to 2.19 Å", "spin_on_each_atom": {"HSE06": 0.0, "DD-PBE0": 0.0, "r²SCAN": 0.0, "PBEsol": 0.0}, "isotropic_a_MHz": {"HSE06": 2.01, "DD-PBE0": 1.92, "r²SCAN": 2.72, "PBEsol": 6.16}, "axial_b_MHz": {"HSE06": -0.23, "DD-PBE0": -0.23, "r²SCAN": -0.2, "PBEsol": -0.15}, "principal_values_in_HSE06_MHz": [2.3, 2.18, 1.56], "axis_of_b_in_HSE06": "0.98 0.14 0.14"}, {"nucleus": "¹⁷O", "count": 1, "role": "the one with the most spin in HSE06", "place_Å": "3.44 1.04 1.14", "neighbours": "1 Zn at 2.02 Å and 2 In at 2.23 Å", "spin_on_each_atom": {"HSE06": 0.926, "DD-PBE0": 0.927, "r²SCAN": 0.798, "PBEsol": 0.569}, "spin_in_its_sphere_in_HSE06": {"s": 0.013, "p": 0.724}, "isotropic_a_MHz": {"HSE06": -50.4, "DD-PBE0": -50.4, "r²SCAN": -93.3, "PBEsol": -20.4}, "core's_part_of_a_in_HSE06_MHz": 114, "axial_b_MHz": {"HSE06": -133, "DD-PBE0": -133, "r²SCAN": -117, "PBEsol": -81.1}, "principal_values_in_HSE06_MHz": [-316, 83.0, 82.1], "axis_of_b_in_HSE06": "0.80 0.46 0.38", "quadrupole_coupling_eQVzz/h_MHz": {"HSE06": -14.6, "DD-PBE0": -14.6, "r²SCAN": -12.3, "PBEsol": -7.77}, "η_in_HSE06": 0.02}, {"nucleus": "¹¹⁵In", "count": 1, "place_Å": "3.27 2.89 -0.08", "from_the_nearest_atom_with_the_most_spin_Å": 2.23, "neighbours": "6 O at 2.09 to 2.26 Å", "spin_on_each_atom": {"HSE06": -0.005, "DD-PBE0": -0.005, "r²SCAN": -0.006, "PBEsol": -0.004}, "spin_in_its_sphere_in_HSE06": {"s": -0.003, "p": -0.005}, "isotropic_a_MHz": {"HSE06": -78.6, "DD-PBE0": -77.0, "r²SCAN": -81.0, "PBEsol": -85.7}, "axial_b_MHz": {"HSE06": -2.15, "DD-PBE0": -2.13, "r²SCAN": -2.42, "PBEsol": -1.72}, "principal_values_in_HSE06_MHz": [-82.9, -77.0, -75.9], "axis_of_b_in_HSE06": "-0.03 0.78 -0.62", "quadrupole_coupling_eQVzz/h_MHz": {"HSE06": 159, "DD-PBE0": 159, "r²SCAN": 146, "PBEsol": 142}, "η_in_HSE06": 0.49}, {"nucleus": "¹¹⁵In", "count": 1, "place_Å": "4.96 -0.03 -0.10", "from_the_nearest_atom_with_the_most_spin_Å": 2.23, "neighbours": "6 O at 2.09 to 2.27 Å", "spin_on_each_atom": {"HSE06": -0.005, "DD-PBE0": -0.005, "r²SCAN": -0.006, "PBEsol": -0.004}, "spin_in_its_sphere_in_HSE06": {"s": -0.003, "p": -0.005}, "isotropic_a_MHz": {"HSE06": -75.6, "DD-PBE0": -74.0, "r²SCAN": -78.5, "PBEsol": -84.0}, "axial_b_MHz": {"HSE06": -2.14, "DD-PBE0": -2.12, "r²SCAN": -2.41, "PBEsol": -1.7}, "principal_values_in_HSE06_MHz": [-79.9, -74.0, -73.0], "axis_of_b_in_HSE06": "0.66 -0.41 -0.63", "quadrupole_coupling_eQVzz/h_MHz": {"HSE06": 158, "DD-PBE0": 158, "r²SCAN": 142, "PBEsol": 135}, "η_in_HSE06": 0.58}, {"nucleus": "⁶⁷Zn", "count": 1, "place_Å": "3.25 0.94 3.15", "from_the_nearest_atom_with_the_most_spin_Å": 2.02, "neighbours": "5 O at 1.97 to 2.20 Å", "spin_on_each_atom": {"HSE06": 0.006, "DD-PBE0": 0.006, "r²SCAN": 0.023, "PBEsol": 0.041}, "spin_in_its_sphere_in_HSE06": {"s": -0.004, "p": -0.004, "d": 0.014}, "isotropic_a_MHz": {"HSE06": -17.5, "DD-PBE0": -17.3, "r²SCAN": -26.1, "PBEsol": -23.1}, "axial_b_MHz": {"HSE06": 1.92, "DD-PBE0": 1.93, "r²SCAN": 3.96, "PBEsol": 5.81}, "principal_values_in_HSE06_MHz": [-19.6, -19.2, -13.6], "axis_of_b_in_HSE06": "-0.47 -0.27 0.84", "quadrupole_coupling_eQVzz/h_MHz": {"HSE06": -6.43, "DD-PBE0": -6.42, "r²SCAN": -8.92, "PBEsol": -10.0}, "η_in_HSE06": 0.49}, {"nucleus": "¹¹⁵In", "count": 1, "place_Å": "4.97 5.74 0.04", "from_the_nearest_atom_with_the_most_spin_Å": 5.07, "neighbours": "6 O at 2.14 to 2.22 Å", "spin_on_each_atom": {"HSE06": 0.0, "DD-PBE0": 0.0, "r²SCAN": 0.0, "PBEsol": 0.0}, "isotropic_a_MHz": {"HSE06": -5.34, "DD-PBE0": -5.11, "r²SCAN": -6.16, "PBEsol": -5.55}, "axial_b_MHz": {"HSE06": 0.25, "DD-PBE0": 0.25, "r²SCAN": 0.25, "PBEsol": 0.21}, "principal_values_in_HSE06_MHz": [-5.68, -5.51, -4.85], "axis_of_b_in_HSE06": "0.00 0.82 -0.58", "quadrupole_coupling_eQVzz/h_MHz": {"HSE06": 157, "DD-PBE0": 157, "r²SCAN": 149, "PBEsol": 150}, "η_in_HSE06": 0.93}, {"nucleus": "¹¹⁵In", "count": 1, "place_Å": "0.04 2.77 0.00", "from_the_nearest_atom_with_the_most_spin_Å": 3.98, "neighbours": "6 O at 2.11 to 2.27 Å", "spin_on_each_atom": {"HSE06": 0.0, "DD-PBE0": 0.0, "r²SCAN": 0.0, "PBEsol": 0.0}, "isotropic_a_MHz": {"HSE06": -3.2, "DD-PBE0": -3.08, "r²SCAN": -8.38, "PBEsol": -13.1}, "axial_b_MHz": {"HSE06": 0.25, "DD-PBE0": 0.24, "r²SCAN": 0.21, "PBEsol": 0.12}, "principal_values_in_HSE06_MHz": [-3.47, -3.41, -2.7], "axis_of_b_in_HSE06": "0.85 -0.40 0.34", "quadrupole_coupling_eQVzz/h_MHz": {"HSE06": -143, "DD-PBE0": -143, "r²SCAN": -137, "PBEsol": -140}, "η_in_HSE06": 0.83}, {"nucleus": "⁶⁹Ga", "count": 1, "place_Å": "5.00 0.04 5.56", "from_the_nearest_atom_with_the_most_spin_Å": 4.8, "neighbours": "5 O at 1.87 to 2.16 Å", "spin_on_each_atom": {"HSE06": 0.0, "DD-PBE0": 0.0, "r²SCAN": 0.0, "PBEsol": 0.0}, "isotropic_a_MHz": {"HSE06": -3.1, "DD-PBE0": -3.04, "r²SCAN": -7.62, "PBEsol": -9.29}, "axial_b_MHz": {"HSE06": 0.21, "DD-PBE0": 0.21, "r²SCAN": 0.31, "PBEsol": 0.4}, "principal_values_in_HSE06_MHz": [-3.34, -3.28, -2.68], "axis_of_b_in_HSE06": "0.28 -0.22 0.93", "quadrupole_coupling_eQVzz/h_MHz": {"HSE06": 8.41, "DD-PBE0": 8.43, "r²SCAN": 8.02, "PBEsol": 7.25}, "η_in_HSE06": 0.68}], "agreement_between_methods": {"about": "Each is against HSE06. The overlap is 1 − Σ|s − s′|/Σ(|s| + |s′|) over all atoms, and is 1 where their spins are the same. The counts and the mean are over the shells above that have a principal value of 5 MHz or more in HSE06, and the mean is of the changes' sizes, in the principal value whose axis lies nearest to that of HSE06's largest. DD-PBE0 has nearly HSE06's share of exact exchange in this host, so their agreement is little test.", "DD-PBE0": {"overlap_of_the_atoms'_spins": 1.0, "shells_with_the_same_sign_of_a": "5 of 5", "same_strongest_shell": true, "mean_change_in_the_largest_principal_value_percent": 2}, "r²SCAN": {"overlap_of_the_atoms'_spins": 0.86, "shells_with_the_same_sign_of_a": "5 of 5", "same_strongest_shell": true, "mean_change_in_the_largest_principal_value_percent": 17}, "PBEsol": {"overlap_of_the_atoms'_spins": 0.64, "shells_with_the_same_sign_of_a": "5 of 5", "same_strongest_shell": true, "mean_change_in_the_largest_principal_value_percent": 24}}, "host_crystal": {"space_group": "P2/m", "primitive_cell_Å": ["6.6346 0.0248 0.0275", "-1.6479 2.8543 0.0000", "1.6985 0.9806 8.6074"], "supercell_matrix": [[-2, -3, 1], [0, 3, -1], [-1, -3, -1]], "nearest_image_Å": 13.2}, "run_times": ["a rough start in PBEsol or PBEsol+U, an HSE06 relaxation, and the couplings in HSE06 and then in the three other methods, in VASP (167 atoms): 11,618 s on 32 vCPUs (Intel Xeon)."]}